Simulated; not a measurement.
{"film": "amorphous SiO₂ with one OH group to six Si", "gas": "H₂O", "bond": "Si–O", "reaction": "Si–O + H₂O → Si–OH + H–O", "method": "Plane-wave PAW DFT in VASP 6.6.1, at Γ, in fixed periodic cells with one molecule and no spin. The learned potential PET-MAD, with D3(BJ), proposed paths from each bond's roomiest sides, chose the bonds that DFT repeats, and chose the optimiser's steps. r²SCAN+rVV10 converged every minimum and saddle on its own forces at 400 eV, and relaxed down both sides of each saddle. Vibrations, and the energies that an outcome or a doubt quotes, are also at those settings. The other energies are single points at those structures, at 600 eV and with harder PAW datasets for most non-metals, in r²SCAN+rVV10, r²SCAN, rev-vdW-DF2 and PBE0-D3(BJ), of which the last three may prefer other structures. The top and the products were also tried as a triplet and with opposed spins, in r²SCAN+rVV10.", "cells": "The film is modelled by 5 periodic cells, with no surface, which were chosen from 12 for a low energy and a wide gap. Each was built from chosen groups, with no dangling bond, by Wooten, Winer and Weaire's bond switching on our own rough springs, at a chosen 2.15 g/cm³, so its chemistry is assumed, and a deposited film has more defects. The learned potential PET-MAD-S 1.6 then relaxed each, with or without a brief anneal, and kept whichever of 60 or more local disturbances lowered it, and r²SCAN+rVV10 relaxed it to zero stress. This record uses 3 of them, with their atoms relaxed again in VASP.", "atoms_in_a_cell": {"Si": 36, "O": 75, "H": 6}, "check_against_measurements": "These reactions missed our check against the literature, which is thin, and covers only H₂O and H₂ at Si–O, Ge–O, Si–Si and Si–N. With zero-point energies, r²SCAN+rVV10's lowest energies of reaction were 0.5 to 1.6 eV under four measured enthalpies, in silica, a sodium silicate and amorphous silicon, with one sign right. That mean error of 1.1 eV, or 530% of their size, misses both our first mark of 35% and the looser 0.3 eV that replaced it. Looking afterwards, we found each measured value between our lowest and typical ones, so these quickly made cells' most strained bonds are probably weaker than those that such measurements see. Only two of three measured orders were right, as H₂ came out harder to free from silicon than from its nitride. Two barriers met their mark of 25% on average, which says little: H₂'s release from silicon was 36% too high, and SiO₂'s typical barrier for H₂O matched a value that a model only extrapolates from the growth of cracks.", "known_errors": "In 14 such reactions of small molecules, all four functionals put the top too low against CCSD(T), by 0.16 to 0.23 eV on average (12 to 18%). So their agreement doesn't bound the error, and a rate may be 10³ to 10⁴ times too high at 25 °C, though tunnelling would raise the true one. Their energies of reaction were 0.03 to 0.05 eV off (4 to 8%). At 26 bonds in films, none of them a sulphide or selenide, our second DFT code agreed in r²SCAN+rVV10 to about 0.01 eV (1 to 2%). So did a 2×2×2 mesh, but for In₂O₃ and silicon's Si–Si, where it was 0.05 to 0.08 eV higher (3 to 13%). The search can miss the molecule's lowest pose near a bond, which leaves a barrier too low. The rest is by the learned potential. In a cell twice as wide, tops moved by 0.05 eV on average (3%) and products by 0.08 eV (13%), mostly down. The choice of random bonds leaves a typical value unsure by about 0.2 eV (11% of a top, and 27% of an energy of reaction), and a lowest value depends on these cells' few most strained bonds. In eight cases of silicon's compounds with no metal, a search with twice the effort moved no lowest or median top or energy of reaction by over 0.07 eV (7% of their mean size).", "definitions": "The molecule H–Y splits across one of the film's bonds M–X, to give M–Y and X–H. Here M is Si, X is O, and Y is the molecule's O. Energies over the free gas include the strain of making room in a cell of fixed volume, which a surface would spare, and which can outweigh the bonds' own energies in a dense film or for a large molecule. The molecule reacts alone, inside the film. A second molecule, a surface, a charge or a radical can lower the barrier greatly. Other reactions, as where H goes to an atom that isn't bonded to M, weren't searched, and may be easier or end lower. These products too may lie lower once they have moved further apart. The top is the path's highest saddle, and the barrier counts from the lowest minimum found before it, which is usually the intact molecule near the bond or bound to M. Its way through the film to that minimum isn't included, and may be the slower step. The potential also proposed other forms of the molecule and of the products near the path's two ends, and the ways between those and the path weren't followed. The energy of reaction is that of the products' lowest form found. Where the film relaxed lower once the gas was taken away, energies count from that. Rates are for one bond, by harmonic transition-state theory, with no tunnelling or back reaction. Only the molecule, M, X and X's own H vibrate, none more softly than 60 cm⁻¹. A prefactor goes with the barrier as given, and so holds the zero-point term. The rate at 1 bar is the rate once there times the chance that a molecule is there, in equilibrium with an ideal gas, and free energies have each gas at 1 bar. The film needn't last at these temperatures.", "search": "The cells have 414 such bonds. The potential searched 24 at random, and 24 more whose tops or products were their cell's lowest in a quicker look at the rest. At the random ones it found a saddle at 24. Those counts aren't DFT's. At each bond with a barrier the potential then tried eight more poses of the intact molecule, and any in which the film had moved far or settled was passed over. DFT relaxed the lowest if it looked likely to add at least 0.08 eV and a tenth to the barrier, beyond any lasting change of the film at the path's start. ", "summary_eV": {"the lowest top over the free gas": {"r²SCAN+rVV10": 0.31, "r²SCAN": 0.48, "rev-vdW-DF2": 0.4, "PBE0-D3(BJ)": 0.38}, "the barrier at the bond with the lowest top": {"r²SCAN+rVV10": 1.06, "r²SCAN": 1.05, "rev-vdW-DF2": 1.07, "PBE0-D3(BJ)": 1.06}, "the lowest energy of reaction": {"r²SCAN+rVV10": -0.86, "r²SCAN": -0.69, "rev-vdW-DF2": -0.77, "PBE0-D3(BJ)": -0.82}, "a typical top over the free gas": {"r²SCAN+rVV10": 1.15, "r²SCAN": 1.35, "rev-vdW-DF2": 1.13, "PBE0-D3(BJ)": 1.26, "note": "It's over 3 bonds."}, "a typical barrier": {"r²SCAN+rVV10": 1.64, "r²SCAN": 1.66, "rev-vdW-DF2": 1.55, "PBE0-D3(BJ)": 1.65, "note": "It's over 3 bonds."}, "a typical energy of reaction": {"r²SCAN+rVV10": 0.11, "r²SCAN": 0.31, "rev-vdW-DF2": 0.17, "PBE0-D3(BJ)": 0.2, "note": "It's over 3 bonds."}}, "methods_agree_on": {"the sign of the lowest energy of reaction": true, "the sign of a typical energy of reaction": true, "the order of the bonds' tops": true, "the order of their energies of reaction": true}, "bonds": [{"cell": 1, "atoms_M_and_X": [12, 45], "chosen_for": "a low top", "outcome": "The path has one saddle. The barrier counts from another minimum of the molecule's, which lies 0.60 eV under the path's start. That minimum was found close by in another search, which may not be among these runs.", "over_the_free_gas_and_the_bare_film_eV": {"before the top": {"r²SCAN+rVV10": -0.75, "r²SCAN": -0.57, "rev-vdW-DF2": -0.67, "PBE0-D3(BJ)": -0.68}, "top": {"r²SCAN+rVV10": 0.31, "r²SCAN": 0.48, "rev-vdW-DF2": 0.4, "PBE0-D3(BJ)": 0.38}, "products": {"r²SCAN+rVV10": -0.31, "r²SCAN": -0.15, "rev-vdW-DF2": -0.12, "PBE0-D3(BJ)": -0.27}}, "barrier_eV": {"r²SCAN+rVV10": 1.06, "r²SCAN": 1.05, "rev-vdW-DF2": 1.07, "PBE0-D3(BJ)": 1.06}, "r²SCAN+rVV10": {"zero-point_energies_to_add_eV": {"before the top": 0.09, "top": 0.0, "products": 0.1}, "top's_imaginary_wavenumber_with_the_rest_of_the_film_held_per_cm": 662, "bare_film": {"M's_neighbours_Å": "O 1.61, O 1.63, O 1.63, O 1.63", "X's_neighbours_Å": "Si 1.63, Si 1.63", "angles_at_X_from_M_degrees": [138], "distances_Å": {"M–X": 1.63}, "Bader_charges": {"M": 3.26, "X": -1.63}, "gap_at_Γ_eV": {"r²SCAN+rVV10": 6.21, "PBE0-D3(BJ)": 8.26}}, "before the top": {"distances_Å": {"M–X": 1.63, "M–Y": 4.33, "Y–H": 0.97, "X–H": 4.35}, "Bader_charges": {"M": 3.26, "X": -1.63, "Y": -1.26, "H": 0.64}, "Y's_neighbours_Å": "H 0.97, H 0.97", "gap_at_Γ_eV": {"r²SCAN+rVV10": 6.08, "PBE0-D3(BJ)": 8.19}}, "top": {"distances_Å": {"M–X": 2.01, "M–Y": 1.76, "Y–H": 1.12, "X–H": 1.31}, "Bader_charges": {"M": 3.27, "X": -1.56, "Y": -1.38, "H": 0.66}, "gap_at_Γ_eV": {"r²SCAN+rVV10": 5.97, "PBE0-D3(BJ)": 8.01}}, "products": {"distances_Å": {"M–X": 2.63, "M–Y": 1.65, "Y–H": 1.65, "X–H": 0.98}, "Bader_charges": {"M": 3.26, "X": -1.52, "Y": -1.45, "H": 0.69}, "Y's_neighbours_Å": "H 0.97, Si 1.65", "gap_at_Γ_eV": {"r²SCAN+rVV10": 6.11, "PBE0-D3(BJ)": 8.18}}, "atoms_about_M_at_the_top_Å": "Si(M) 0.00 0.00 0.00; O 1.50 0.60 0.02; O 0.03 -0.82 -1.42; O -1.25 1.02 -0.34; O(Y) -0.30 -1.49 0.89; O(X) -0.21 0.42 1.95; H(H) -0.47 -0.85 1.80; H -1.46 1.71 0.31; H -0.96 -2.13 0.56; H -2.80 0.06 -0.29; Si 0.00 1.07 3.41; O 1.24 2.10 3.47; O -1.29 2.02 3.73; O 0.12 -0.13 4.50", "rates": {"25 °C": {"log10_prefactor_per_s": 13.8, "log10_rate_once_there_per_s": -4.1, "log10_rate_at_1_bar_per_s": -4.1, "its_range_over_the_methods": [-4.3, -4.0], "free_energy_of_reaction_eV": 0.23}, "400 °C": {"log10_prefactor_per_s": 12.9, "log10_rate_once_there_per_s": 4.9, "log10_rate_at_1_bar_per_s": 2.7, "its_range_over_the_methods": [1.4, 2.7], "free_energy_of_reaction_eV": 0.82}, "900 °C": {"log10_prefactor_per_s": 12.6, "log10_rate_once_there_per_s": 8.0, "log10_rate_at_1_bar_per_s": 3.8, "its_range_over_the_methods": [3.1, 3.8], "free_energy_of_reaction_eV": 1.58}}}}, {"cell": 2, "atoms_M_and_X": [11, 60], "chosen_for": "being typical", "outcome": "The path has one saddle. The barrier counts from another minimum of the molecule's, which lies 0.19 eV under the path's start.", "over_the_free_gas_and_the_bare_film_eV": {"before the top": {"r²SCAN+rVV10": -0.74, "r²SCAN": -0.57, "rev-vdW-DF2": -0.68, "PBE0-D3(BJ)": -0.66}, "top": {"r²SCAN+rVV10": 1.14, "r²SCAN": 1.34, "rev-vdW-DF2": 1.13, "PBE0-D3(BJ)": 1.27}, "products": {"r²SCAN+rVV10": 0.05, "r²SCAN": 0.24, "rev-vdW-DF2": 0.17, "PBE0-D3(BJ)": 0.15}}, "barrier_eV": {"r²SCAN+rVV10": 1.88, "r²SCAN": 1.9, "rev-vdW-DF2": 1.81, "PBE0-D3(BJ)": 1.93}, "r²SCAN+rVV10": {"zero-point_energies_to_add_eV": {"before the top": 0.1, "top": 0.0, "products": 0.11}, "top's_imaginary_wavenumber_with_the_rest_of_the_film_held_per_cm": 621, "bare_film": {"M's_neighbours_Å": "O 1.61, O 1.62, O 1.63, O 1.63", "X's_neighbours_Å": "Si 1.62, Si 1.63", "angles_at_X_from_M_degrees": [142], "distances_Å": {"M–X": 1.62}, "Bader_charges": {"M": 3.25, "X": -1.64}, "gap_at_Γ_eV": {"r²SCAN+rVV10": 6.28, "PBE0-D3(BJ)": 8.32}}, "before the top": {"distances_Å": {"M–X": 1.62, "M–Y": 3.93, "Y–H": 0.97, "X–H": 3.71}, "Bader_charges": {"M": 3.25, "X": -1.64, "Y": -1.26, "H": 0.63}, "Y's_neighbours_Å": "H 0.97, H 0.98", "gap_at_Γ_eV": {"r²SCAN+rVV10": 5.91, "PBE0-D3(BJ)": 7.96}}, "top": {"distances_Å": {"M–X": 1.92, "M–Y": 1.88, "Y–H": 1.18, "X–H": 1.22}, "Bader_charges": {"M": 3.24, "X": -1.55, "Y": -1.38, "H": 0.64}, "gap_at_Γ_eV": {"r²SCAN+rVV10": 5.89, "PBE0-D3(BJ)": 7.92}}, "products": {"distances_Å": {"M–X": 3.02, "M–Y": 1.63, "Y–H": 1.64, "X–H": 0.99}, "Bader_charges": {"M": 3.24, "X": -1.49, "Y": -1.47, "H": 0.66}, "Y's_neighbours_Å": "H 0.98, Si 1.63", "gap_at_Γ_eV": {"r²SCAN+rVV10": 6.15, "PBE0-D3(BJ)": 8.18}}, "atoms_about_M_at_the_top_Å": "Si(M) 0.00 0.00 0.00; O 0.04 -0.38 1.59; O 0.34 -1.35 -0.89; O 1.34 0.97 0.03; O(Y) -1.87 0.12 0.04; O(X) -0.60 0.99 -1.53; H(H) -1.64 0.73 -0.95; H -0.61 -1.02 1.91; H -2.20 0.68 0.77; Si 1.78 -2.08 -0.96; Si 2.85 0.54 -0.33; Si -0.44 2.52 -2.09; H -3.35 -0.66 -0.89; H -0.43 -0.02 -3.68; O -1.11 3.54 -0.99; O 1.10 2.82 -2.44; O -4.00 -1.28 -1.23; O -1.36 2.55 -3.41", "rates": {"25 °C": {"log10_prefactor_per_s": 13.8, "log10_rate_once_there_per_s": -17.9, "log10_rate_at_1_bar_per_s": -17.9, "its_range_over_the_methods": [-18.9, -16.8], "free_energy_of_reaction_eV": 0.61}, "400 °C": {"log10_prefactor_per_s": 12.7, "log10_rate_once_there_per_s": -1.3, "log10_rate_at_1_bar_per_s": -3.7, "its_range_over_the_methods": [-5.1, -3.6], "free_energy_of_reaction_eV": 1.24}, "900 °C": {"log10_prefactor_per_s": 12.4, "log10_rate_once_there_per_s": 4.3, "log10_rate_at_1_bar_per_s": 0.1, "its_range_over_the_methods": [-0.7, 0.2], "free_energy_of_reaction_eV": 2.03}}}}, {"cell": 2, "atoms_M_and_X": [12, 75], "chosen_for": "being typical", "outcome": "The path has one saddle. With the rest of the film held, the reacting atoms have no unstable vibration at the top, so their softest stands in for it, and any rate is rougher.", "over_the_free_gas_and_the_bare_film_eV": {"before the top": {"r²SCAN+rVV10": -0.46, "r²SCAN": -0.26, "rev-vdW-DF2": -0.34, "PBE0-D3(BJ)": -0.32}, "top": {"r²SCAN+rVV10": 1.15, "r²SCAN": 1.34, "rev-vdW-DF2": 1.1, "PBE0-D3(BJ)": 1.25}, "products": {"r²SCAN+rVV10": -0.13, "r²SCAN": 0.04, "rev-vdW-DF2": -0.06, "PBE0-D3(BJ)": -0.09}}, "barrier_eV": {"r²SCAN+rVV10": 1.61, "r²SCAN": 1.6, "rev-vdW-DF2": 1.44, "PBE0-D3(BJ)": 1.57}, "r²SCAN+rVV10": {"zero-point_energies_to_add_eV": {"before the top": 0.12, "top": 0.08, "products": 0.09}, "bare_film": {"M's_neighbours_Å": "O 1.61, O 1.61, O 1.62, O 1.63", "X's_neighbours_Å": "Si 1.61, Si 1.62", "angles_at_X_from_M_degrees": [171], "distances_Å": {"M–X": 1.61}, "Bader_charges": {"M": 3.28, "X": -1.64}, "gap_at_Γ_eV": {"r²SCAN+rVV10": 6.28, "PBE0-D3(BJ)": 8.32}}, "before the top": {"distances_Å": {"M–X": 1.62, "M–Y": 3.02, "Y–H": 0.97, "X–H": 2.19}, "Bader_charges": {"M": 3.28, "X": -1.64, "Y": -1.26, "H": 0.63}, "Y's_neighbours_Å": "H 0.97, H 0.97", "gap_at_Γ_eV": {"r²SCAN+rVV10": 6.05, "PBE0-D3(BJ)": 8.1}}, "top": {"distances_Å": {"M–X": 2.04, "M–Y": 1.78, "Y–H": 1.66, "X–H": 1.0}, "Bader_charges": {"M": 3.26, "X": -1.51, "Y": -1.39, "H": 0.66}, "gap_at_Γ_eV": {"r²SCAN+rVV10": 6.11, "PBE0-D3(BJ)": 8.13}}, "products": {"distances_Å": {"M–X": 3.18, "M–Y": 1.64, "Y–H": 3.61, "X–H": 0.97}, "Bader_charges": {"M": 3.26, "X": -1.46, "Y": -1.44, "H": 0.66}, "Y's_neighbours_Å": "H 0.97, Si 1.64", "gap_at_Γ_eV": {"r²SCAN+rVV10": 6.15, "PBE0-D3(BJ)": 8.21}}, "atoms_about_M_at_the_top_Å": "Si(M) 0.00 0.00 0.00; O 0.68 -0.77 1.28; O -1.49 0.66 0.19; O 0.94 1.36 0.08; O(Y) -0.68 -1.50 -0.68; O(X) 0.71 -0.11 -1.90; H(H) 0.07 -0.87 -2.01; H -0.08 -2.25 -0.68; O -3.07 -1.34 0.99; H -2.12 -2.26 -1.69; Si 1.50 0.03 -3.39; O 1.47 -3.40 -1.95; O -1.54 -0.64 -3.93; O -2.62 -2.58 -2.46; O 0.48 0.85 -4.32; O 1.69 -1.52 -3.81; O 2.87 0.85 -3.33", "rates": {"25 °C": {"log10_prefactor_per_s": 12.9, "log10_rate_once_there_per_s": -14.3, "log10_rate_at_1_bar_per_s": -15.9, "its_range_over_the_methods": [-19.1, -15.0], "free_energy_of_reaction_eV": 0.41}, "400 °C": {"log10_prefactor_per_s": 12.5, "log10_rate_once_there_per_s": 0.5, "log10_rate_at_1_bar_per_s": -4.6, "its_range_over_the_methods": [-6.0, -4.2], "free_energy_of_reaction_eV": 1.0}, "900 °C": {"log10_prefactor_per_s": 12.4, "log10_rate_once_there_per_s": 5.5, "log10_rate_at_1_bar_per_s": -0.6, "its_range_over_the_methods": [-1.4, -0.4], "free_energy_of_reaction_eV": 1.74}}}}, {"cell": 2, "atoms_M_and_X": [15, 104], "chosen_for": "low products", "outcome": "The path has one saddle. The barrier counts from another minimum of the molecule's, which lies 0.28 eV under the path's start.", "over_the_free_gas_and_the_bare_film_eV": {"before the top": {"r²SCAN+rVV10": -0.8, "r²SCAN": -0.61, "rev-vdW-DF2": -0.73, "PBE0-D3(BJ)": -0.72}, "top": {"r²SCAN+rVV10": 0.86, "r²SCAN": 1.04, "rev-vdW-DF2": 0.74, "PBE0-D3(BJ)": 0.95}, "products": {"r²SCAN+rVV10": -0.86, "r²SCAN": -0.69, "rev-vdW-DF2": -0.77, "PBE0-D3(BJ)": -0.82}}, "barrier_eV": {"r²SCAN+rVV10": 1.66, "r²SCAN": 1.65, "rev-vdW-DF2": 1.48, "PBE0-D3(BJ)": 1.67}, "r²SCAN+rVV10": {"zero-point_energies_to_add_eV": {"before the top": 0.1, "top": 0.01, "products": 0.11}, "top's_imaginary_wavenumber_with_the_rest_of_the_film_held_per_cm": 394, "bare_film": {"M's_neighbours_Å": "O 1.60, O 1.62, O 1.63, O 1.64", "X's_neighbours_Å": "Si 1.62, Si 1.63", "angles_at_X_from_M_degrees": [152], "distances_Å": {"M–X": 1.62}, "Bader_charges": {"M": 3.27, "X": -1.64}, "gap_at_Γ_eV": {"r²SCAN+rVV10": 6.28, "PBE0-D3(BJ)": 8.32}}, "before the top": {"distances_Å": {"M–X": 1.62, "M–Y": 4.59, "Y–H": 0.97, "X–H": 5.38}, "Bader_charges": {"M": 3.27, "X": -1.64, "Y": -1.26, "H": 0.64}, "Y's_neighbours_Å": "H 0.97, H 0.97", "gap_at_Γ_eV": {"r²SCAN+rVV10": 6.06, "PBE0-D3(BJ)": 8.11}}, "top": {"distances_Å": {"M–X": 2.13, "M–Y": 1.76, "Y–H": 1.1, "X–H": 1.31}, "Bader_charges": {"M": 3.25, "X": -1.55, "Y": -1.42, "H": 0.64}, "gap_at_Γ_eV": {"r²SCAN+rVV10": 5.96, "PBE0-D3(BJ)": 7.95}}, "products": {"distances_Å": {"M–X": 3.74, "M–Y": 1.63, "Y–H": 1.58, "X–H": 0.99}, "Bader_charges": {"M": 3.26, "X": -1.51, "Y": -1.49, "H": 0.68}, "Y's_neighbours_Å": "H 0.98, Si 1.63", "gap_at_Γ_eV": {"r²SCAN+rVV10": 6.16, "PBE0-D3(BJ)": 8.22}}, "atoms_about_M_at_the_top_Å": "Si(M) 0.00 0.00 0.00; O -0.86 -0.13 -1.36; O 0.23 -1.56 0.43; O -1.04 0.51 1.23; O(Y) 0.79 1.57 0.00; H(H) 1.63 1.10 -0.55; O(X) 1.95 -0.13 -0.86; H 0.41 2.34 -0.54; H -2.55 1.35 0.17; Si 3.53 -0.31 -0.61; O 0.23 3.37 -1.70; O 3.84 -1.62 0.29; O 4.13 0.97 0.20; O 4.34 -0.38 -2.00", "rates": {"25 °C": {"log10_prefactor_per_s": 13.4, "log10_rate_once_there_per_s": -14.7, "log10_rate_at_1_bar_per_s": -14.7, "its_range_over_the_methods": [-14.9, -11.6], "free_energy_of_reaction_eV": -0.29}, "400 °C": {"log10_prefactor_per_s": 12.2, "log10_rate_once_there_per_s": -0.2, "log10_rate_at_1_bar_per_s": -2.0, "its_range_over_the_methods": [-3.3, -1.1], "free_energy_of_reaction_eV": 0.35}, "900 °C": {"log10_prefactor_per_s": 11.8, "log10_rate_once_there_per_s": 4.7, "log10_rate_at_1_bar_per_s": 0.8, "its_range_over_the_methods": [0.1, 1.3], "free_energy_of_reaction_eV": 1.17}}}}, {"cell": 3, "atoms_M_and_X": [8, 46], "chosen_for": "a low top", "outcome": "The path has one saddle. The barrier counts from another minimum of the molecule's, which lies 0.42 eV under the path's start.", "over_the_free_gas_and_the_bare_film_eV": {"top": {"r²SCAN+rVV10": 0.32, "r²SCAN": 0.49, "rev-vdW-DF2": 0.42, "PBE0-D3(BJ)": 0.39}, "products": {"r²SCAN+rVV10": -0.5, "r²SCAN": -0.32, "rev-vdW-DF2": -0.37, "PBE0-D3(BJ)": -0.44}}, "r²SCAN+rVV10": {"zero-point_energies_to_add_eV": {"before the top": 0.08, "top": 0.0, "products": 0.11}, "top's_imaginary_wavenumber_with_the_rest_of_the_film_held_per_cm": 742, "bare_film": {"M's_neighbours_Å": "O 1.61, O 1.63, O 1.63, O 1.64", "X's_neighbours_Å": "Si 1.64, Si 1.64", "angles_at_X_from_M_degrees": [120], "distances_Å": {"M–X": 1.64}, "Bader_charges": {"M": 3.26, "X": -1.62}, "gap_at_Γ_eV": {"r²SCAN+rVV10": 6.12, "PBE0-D3(BJ)": 8.18}}, "before the top": {"distances_Å": {"M–X": 1.65, "M–Y": 4.66, "Y–H": 0.97, "X–H": 3.33}, "Bader_charges": {"M": 3.26, "X": -1.63, "Y": -1.27, "H": 0.63}, "Y's_neighbours_Å": "H 0.97, H 0.97", "gap_at_Γ_eV": {"r²SCAN+rVV10": 5.22, "PBE0-D3(BJ)": 7.34}}, "top": {"distances_Å": {"M–X": 2.06, "M–Y": 1.72, "Y–H": 1.11, "X–H": 1.31}, "Bader_charges": {"M": 3.27, "X": -1.56, "Y": -1.44, "H": 0.68}, "gap_at_Γ_eV": {"r²SCAN+rVV10": 5.98, "PBE0-D3(BJ)": 8.02}}, "products": {"distances_Å": {"M–X": 3.05, "M–Y": 1.62, "Y–H": 1.66, "X–H": 0.98}, "Bader_charges": {"M": 3.27, "X": -1.51, "Y": -1.48, "H": 0.69}, "Y's_neighbours_Å": "H 0.97, Si 1.62", "gap_at_Γ_eV": {"r²SCAN+rVV10": 5.98, "PBE0-D3(BJ)": 8.05}}, "atoms_about_M_at_the_top_Å": "Si(M) 0.00 0.00 0.00; O -1.27 -0.77 0.68; O 1.49 -0.52 0.44; O -0.07 -0.62 -1.53; O(Y) -0.22 1.62 -0.51; O(X) -0.01 1.27 1.61; H(H) -0.19 1.99 0.54; H -0.47 2.06 -1.36; H 2.63 -0.32 -1.37; Si -2.38 -0.44 1.80; Si 0.95 1.48 2.89; O -2.95 1.05 1.58; O 2.34 0.69 2.66; O -0.84 3.31 -2.53; O 0.26 0.87 4.21; O 1.25 3.04 3.17", "rates": {"25 °C": {"log10_prefactor_per_s": 13.4, "its_range_over_the_methods": [-3.1, -1.7], "free_energy_of_reaction_eV": 0.05}, "400 °C": {"log10_prefactor_per_s": 12.4, "log10_rate_at_1_bar_per_s": 2.7, "its_range_over_the_methods": [1.3, 2.7], "free_energy_of_reaction_eV": 0.66}, "900 °C": {"log10_prefactor_per_s": 12.0, "log10_rate_at_1_bar_per_s": 3.8, "its_range_over_the_methods": [3.0, 3.8], "free_energy_of_reaction_eV": 1.44}}}}, {"cell": 3, "atoms_M_and_X": [10, 83], "chosen_for": "being typical", "outcome": "The path has one saddle. The barrier counts from another minimum of the molecule's, which lies 0.24 eV under the path's start.", "over_the_free_gas_and_the_bare_film_eV": {"before the top": {"r²SCAN+rVV10": -0.29, "r²SCAN": -0.1, "rev-vdW-DF2": -0.26, "PBE0-D3(BJ)": -0.19}, "top": {"r²SCAN+rVV10": 1.15, "r²SCAN": 1.38, "rev-vdW-DF2": 1.15, "PBE0-D3(BJ)": 1.27}, "products": {"r²SCAN+rVV10": 0.41, "r²SCAN": 0.63, "rev-vdW-DF2": 0.42, "PBE0-D3(BJ)": 0.54}}, "barrier_eV": {"r²SCAN+rVV10": 1.44, "r²SCAN": 1.48, "rev-vdW-DF2": 1.41, "PBE0-D3(BJ)": 1.45}, "r²SCAN+rVV10": {"zero-point_energies_to_add_eV": {"before the top": 0.1, "top": 0.03, "products": 0.1}, "top's_imaginary_wavenumber_with_the_rest_of_the_film_held_per_cm": 507, "bare_film": {"M's_neighbours_Å": "O 1.59, O 1.61, O 1.62, O 1.62", "X's_neighbours_Å": "Si 1.62, Si 1.62", "angles_at_X_from_M_degrees": [131], "distances_Å": {"M–X": 1.62}, "Bader_charges": {"M": 3.27, "X": -1.63}, "gap_at_Γ_eV": {"r²SCAN+rVV10": 6.12, "PBE0-D3(BJ)": 8.18}}, "before the top": {"distances_Å": {"M–X": 1.61, "M–Y": 5.18, "Y–H": 0.97, "X–H": 4.98}, "Bader_charges": {"M": 3.27, "X": -1.62, "Y": -1.27, "H": 0.63}, "Y's_neighbours_Å": "H 0.97, H 0.97", "gap_at_Γ_eV": {"r²SCAN+rVV10": 5.21, "PBE0-D3(BJ)": 7.32}}, "top": {"distances_Å": {"M–X": 1.87, "M–Y": 1.74, "Y–H": 1.37, "X–H": 1.09}, "Bader_charges": {"M": 3.26, "X": -1.53, "Y": -1.43, "H": 0.66}, "gap_at_Γ_eV": {"r²SCAN+rVV10": 5.92, "PBE0-D3(BJ)": 7.97}}, "products": {"distances_Å": {"M–X": 2.45, "M–Y": 1.63, "Y–H": 2.84, "X–H": 0.99}, "Bader_charges": {"M": 3.27, "X": -1.49, "Y": -1.45, "H": 0.68}, "Y's_neighbours_Å": "H 0.97, Si 1.63", "gap_at_Γ_eV": {"r²SCAN+rVV10": 5.96, "PBE0-D3(BJ)": 8.03}}, "atoms_about_M_at_the_top_Å": "Si(M) 0.00 0.00 0.00; O -1.47 0.69 0.28; O 0.84 -0.29 1.39; O 0.68 1.44 -0.52; O(Y) -0.67 -1.59 -0.21; O(X) 1.02 -0.82 -1.34; H(H) 0.45 -1.69 -1.00; H -0.99 -2.11 0.56; Si 2.39 -0.68 1.61; Si -2.93 0.11 0.67; O -0.48 0.29 -3.08; Si 0.83 -0.65 -2.97; O 3.22 -0.16 0.31; H 3.11 -1.56 -0.87; O -3.54 -1.04 -0.31; O -1.27 -3.16 1.83; O 0.52 -2.11 -3.55; O 3.20 -2.24 -1.56; O 2.05 0.01 -3.76; O -1.21 -3.60 -2.23; O 0.06 -4.47 0.00", "rates": {"25 °C": {"log10_prefactor_per_s": 13.2, "log10_rate_once_there_per_s": -11.2, "log10_rate_at_1_bar_per_s": -15.1, "its_range_over_the_methods": [-18.9, -15.0], "free_energy_of_reaction_eV": 0.96}, "400 °C": {"log10_prefactor_per_s": 12.3, "log10_rate_once_there_per_s": 1.5, "log10_rate_at_1_bar_per_s": -4.3, "its_range_over_the_methods": [-6.0, -4.3], "free_energy_of_reaction_eV": 1.57}, "900 °C": {"log10_prefactor_per_s": 12.0, "log10_rate_once_there_per_s": 5.8, "log10_rate_at_1_bar_per_s": -0.5, "its_range_over_the_methods": [-1.4, -0.5], "free_energy_of_reaction_eV": 2.35}}}}], "run_times": ["r²SCAN+rVV10 relaxation of the film alone, in VASP, 3 runs (117 atoms): 204 to 357 s each on 16 vCPUs (AMD EPYC, Intel Xeon).", "a search for the reaction's paths with the learned potential PET-MAD and D3(BJ), 3 runs (120 atoms): 5,457 to 7,019 s each on 8 vCPUs (AMD EPYC).", "r²SCAN+rVV10 search for the saddle and its two sides, in VASP, with the learned potential PET-MAD choosing the steps, 6 runs (120 atoms): 1,589 to 3,741 s each on 16 vCPUs (AMD EPYC, Intel Xeon).", "r²SCAN+rVV10 relaxation of the products, in VASP, with the learned potential PET-MAD choosing the steps, 6 runs (120 atoms): 203 to 381 s each on 16 vCPUs (AMD EPYC, Intel Xeon).", "r²SCAN+rVV10 relaxation of the film once the gas is taken out, in VASP, with the learned potential PET-MAD choosing the steps, 6 runs (117 atoms): 280 to 759 s each on 16 vCPUs (AMD EPYC, Intel Xeon).", "a search for the molecule's other poses with the learned potential PET-MAD and D3(BJ), 6 runs (120 atoms): 87 to 182 s each on 4 vCPUs (AMD EPYC).", "single points in r²SCAN+rVV10, then rev-vdW-DF2, then r²SCAN, then PBE0-D3(BJ), in VASP, 22 runs (3 to 120 atoms): 158 to 1,885 s each on 16 vCPUs (AMD EPYC, Intel Xeon).", "r²SCAN+rVV10 vibrations of the reacting atoms, by finite differences, in VASP, 24 runs (117 to 120 atoms): 678 to 2,449 s each on 16 vCPUs (AMD EPYC, Intel Xeon).", "r²SCAN+rVV10 single points with no spin, opposed spins and as a triplet, in VASP, 12 runs (120 atoms): 555 to 1,435 s each on 16 vCPUs (AMD EPYC, Intel Xeon).", "r²SCAN+rVV10 relaxation and vibrations of the free gas, in VASP (3 atoms): 507 s on 16 vCPUs (Intel Xeon)."]}